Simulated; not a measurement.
{"step": "Rh(acac)(CO)2* → Rh(CO)2* + acac*", "covered_by": "O*, 8 in the cell, or 5.1 a nm²", "abbreviations": {"acac": "acetylacetonate, C5H7O2"}, "face": "Rh(111)", "about": "Part of a network of reactions for the thermal atomic layer deposition of Rh on itself. The slab was cut from the crystal at rev-vdW-DF2's lattice (a = 3.811 Å), and is 6.6 Å thick, with its lowest 50% of atoms held. In rev-vdW-DF2's tests of this slab with Cl, CO and an adatom, a finer k-mesh than the energies' moved an energy of adsorption by up to 0.01 eV (0.6%), a wider cell (where the site was the same) by 0.04 eV (2.1%), and more held layers by 0.06 eV (3.0%), where the percentages are of those energies' mean size. The clean slab has no moment in rev-vdW-DF2, but r²SCAN+rVV10 has a magnetic state that is 3 meV an atom lower, which isn't used.", "method": "Plane-wave PAW DFT in our DFT code. rev-vdW-DF2 made the structures and vibrations, from starts that learned potentials proposed, and r²SCAN+rVV10, optB88-vdW and RPBE are single points on those structures. optB88-vdW is close kin to rev-vdW-DF2, so their agreement shows little. RPBE has no dispersion, so it binds large fragments too weakly, to the slab and to each other. A star marks what is adsorbed. Energies are electronic, with no zero-point energy unless they say so. PET-MAD ran with D3 dispersion. The slab is Rh100, with its lowest 50 atoms held, in a cell of 1.57 nm² by 25 Å, with a dipole correction. Its k-mesh is 2×2 shifted for structures and 3×3 for energies, which are extrapolated from a Gaussian smearing of 0.2 eV. Each energy had a search for lower electronic states. rev-vdW-DF2's also tested for a magnet, and the other methods have spin only where it found one. In a bond or a structure the slab's atoms are marked (s) and the layer's (l), and z is from the slab's highest atom under the layer alone. Atoms count as bonded within 1.22 times the sum of their covalent radii plus 0.1 Å, and hollows of different stacking aren't told apart. Wavenumbers are with the slab held still, so by the reduced mass the stretch of a bond to one of its atoms is too low, by up to about half where that atom is much the lighter. The layer is held still too, so the stretch of a heavy atom's bond to one of its light atoms can be several times too low. The layer's copies are spectators, and whatever the equation names is added to them. Every structure has that same count, which stay whole on the slab but are arranged anew, and its energy is taken against the layer alone, as its own search arranged it, which needn't be the lowest way. What is added can squeeze the spectators into the rest of a small cell, which can cost more than on a wide face at this coverage. Only a metal atom that is added, bare or in a complex, may bond to spectators, and not if one of its ligands is their like. Any other bond to one counts as another species, and so as another step. Whether such a layer would form, or last at a process's temperature, isn't tested here. Each reactant and product is at its lowest found, in a cell of its own with the whole layer. But Rh(acac)(CO)2* was sought by landing the free molecule, so a lower form may lie behind a barrier. A path may pass through such a form, and the values still count from the given one.", "the_layer_alone_in_rev-vdW-DF2": {"copies_by_their_bonds": {"O to 3 Rh": 8}}, "search": "The learned potential PET-MAD began 32 scans, tried tops in 144 further arrangements of the spectators, and refined the lowest. DFT tried 3 of its lowest paths, and a lower one may exist. Moves between sites, of the spectators too, are taken to be faster than the step.", "known_errors": ["Against 15 barriers of small molecules on Ru, Rh, Ir and NiAl, derived from measurements (three are those of functionals that match molecular beams, one of them RPBE), the mean absolute error was 0.41 eV (46% of the mean size) in rev-vdW-DF2, 0.50 (55%) in r²SCAN+rVV10, 0.35 (39%) in optB88-vdW and 0.16 (18%) in RPBE. On average rev-vdW-DF2 put the 7 from the gas 0.56 eV (77%) too low, the 5 splittings on the surface 0.29 eV (31%) too low and the 3 recombinations 0.28 eV (22%) too high. In rev-vdW-DF2, 29 differences between them of over 0.2 eV (0.87 on average) were 58% off, and 86% had the right sign. So rev-vdW-DF2 missed our pass mark (0.2 eV and 25%, with differences under 50% off and 85% right in sign). RPBE met it. Trends between faces are barely tested. No measured case had a halogen, a precursor or a large ligand, or was on Mo or a silicide.", "In all 26 whole reactions that were checked against tabulated enthalpies (of metal halides, carbonyls and RuO₄), all four methods put the way from the gaseous precursor to the film too far uphill, by a mean 1.6 to 1.9 eV a molecule (47% to 57% of the mean size). Their spread doesn't show this error, and how it's shared among the steps is unknown.", "That check is of clean faces. Among spectators only two values were checked, water's binding among O on Ru and CO's barrier to burning among O on Rh (with 0.44 of a layer, against the measured 0.5), and the mean absolute error was 0.18 eV (20% of the mean size) in rev-vdW-DF2, 0.33 (37%) in r²SCAN+rVV10, 0.18 (21%) in optB88-vdW and 0.27 (30%) in RPBE. These are too few for a pass.", "A lower arrangement may exist. A fragment that is no step's reactant has seldom had such a start.", "Of 161 random states and tops on covered faces, a search twice as long from another seed found one lower by over 0.1 eV for 29 (18%), by 1.12 eV at most, and only a higher one for 25. It found one for 1 of the 2 that had none.", "In 14 random cases with no spin in the narrower cells, VASP's r²SCAN+rVV10 gave the saddles' heights over their two ends within 0.008 eV of this program's on average (1.0% of their mean size), and 0.04 eV at worst."], "outcome": "The top is a saddle that was converged on DFT's forces, with a negative curvature along its mode. DFT relaxations from its two sides gave the structures before and after it. Those could stop at 0.05 eV/Å, so either may be a shelf and no true minimum.", "top_above_the_reactants_eV": {"covered": {"rev-vdW-DF2": 1.41, "r²SCAN+rVV10": 1.45, "optB88-vdW": 1.39, "RPBE": 1.29, "range": "0.16 eV, 12% of their mean size (0.06 eV without RPBE)"}, "clean": {"rev-vdW-DF2": 0.96, "r²SCAN+rVV10": 0.95, "optB88-vdW": 0.98, "RPBE": 0.9}}, "top_above_the_free_molecule_eV": {"covered": {"rev-vdW-DF2": -1.14, "r²SCAN+rVV10": -1.76, "optB88-vdW": -1.24, "RPBE": 1.4, "range": "3.16 eV, 228% of their mean size (0.62 eV without RPBE)", "signs": "differ, but only by RPBE's"}, "clean": {"rev-vdW-DF2": -2.31, "r²SCAN+rVV10": -2.99, "optB88-vdW": -2.29, "RPBE": 0.23}}, "rise_of_the_top_from_the_clean_face_eV": {"rev-vdW-DF2": 1.18, "r²SCAN+rVV10": 1.24, "optB88-vdW": 1.04, "RPBE": 1.17, "range": "0.20 eV, 17% of their mean size (0.20 eV without RPBE)", "signs": "agree"}, "entrance": "PET-MAD pressed the molecule through the layer onto the slab and lifted it off in several ways, and DFT relaxed only the highest point of the lowest one or two, with the height of its centre held and springs that keep its bonds from stretching far, which can raise it. A point whose layer then moved by over 0.8 Å is passed over, so the easiest way in may be lower. It lay 3.4 Å from the slab, and at -0.74 eV against the free molecule in rev-vdW-DF2. So no clear barrier over the gas was seen, but the potential may hide one further in.", "rates": {"about": "By transition-state theory, at kT/h over the highest in free energy of the top and the two sides, with no tunnelling, diffusion or count of equivalent paths. Where two fragments meet, a constant is per site, and is to be multiplied by both coverages. The adsorbate's atoms vibrate harmonically on a rigid slab, with imaginary modes and those under 50 cm⁻¹ raised to that, which understates the entropy of what is loosely bound. They leave out the layer's own vibrations and the entropy of its arrangements. The products apart have no energy here, so no rise to them is counted.", "°C": [200, 300, 400], "forward": {"rev-vdW-DF2_zero_point_change_to_the_top_eV": -0.06, "rev-vdW-DF2_prefactor_over_the_top_at_300_°C_per_s": "8.7e+13", "log10_rate_constant_per_s": {"rev-vdW-DF2": [-0.6, 2.0, 3.8], "r²SCAN+rVV10": [-1.0, 1.6, 3.5], "optB88-vdW": [-0.3, 2.2, 4.0], "RPBE": [0.7, 3.1, 4.8], "range": [1.7, 1.5, 1.3], "range_without_RPBE": [0.7, 0.6, 0.5]}}, "from_the_gas": {"about": "Of an ideal gas that is trapped at every collision, and then either leaves or takes this step, on 15 sites a nm². It assumes a free way to where the path begins, which may be a ready hole in the layer, so the real chance may be orders of magnitude lower.", "collisions_per_site_and_s_at_10_Pa": [5000.0, 4600.0, 4200.0], "log10_chance_per_collision_if_the_way_in_is_free": {"rev-vdW-DF2": [0.0, 0.0, 0.0], "r²SCAN+rVV10": [0.0, 0.0, 0.0], "optB88-vdW": [0.0, 0.0, 0.0], "RPBE": [-20.4, -17.7, -15.8], "range": [20.4, 17.7, 15.8], "range_without_RPBE": [0.0, 0.0, 0.0]}}}, "in_rev-vdW-DF2": {"apart": {"Rh(acac)(CO)2*": "Rh to 3 Rh; C to 1 Rh (×3)"}, "along_the_path": {"before": {"eV_against_the_top_on_the_structures_mesh": -0.47, "parting_Rh1–O7_Å": 2.13, "bonded": "Rh to 3 Rh; O to 1 Rh (×2); C to 1 Rh (×3)"}, "top": {"eV_against_the_top_on_the_structures_mesh": 0.0, "parting_Rh1–O7_Å": 2.65, "bonded": "Rh to 3 Rh; O to 1 Rh (×2); C to 1 Rh (×2)"}, "after": {"eV_against_the_top_on_the_structures_mesh": -0.11, "parting_Rh1–O7_Å": 3.32, "bonded": "Rh to 3 Rh; O to 1 Rh (×2); C to 1 Rh (×2)"}}, "at_the_top": {"bonds_to_the_slab_Å": {"Rh1–Rh(s)": [2.47, 2.73, 3.0], "O7–Rh(s)": [2.15], "C8–Rh(s)": [2.18], "O15–Rh(s)": [2.11], "C18–Rh(s)": [1.99]}, "own_bonds_Å": {"C2–C6": 1.5, "C6–O7": 1.27, "C6–C8": 1.47, "C8–C10": 1.48, "C10–C11": 1.5, "C10–O15": 1.26, "Rh1–C16": 1.86, "C16–O17": 1.15, "Rh1–C18": 1.99, "C18–O19": 1.18}, "bader_charge_e": -0.25, "bader_charges_e": {"Rh1": 0.36, "C2": 0.01, "C6": 0.8, "O7": -1.1, "C8": -0.12, "C10": 0.83, "C11": 0.0, "O15": -1.07, "C16": 0.96, "O17": -1.08, "C18": 0.84, "O19": -1.05}, "work_function_eV": {"the_layer_alone": 6.08, "with_it": 5.17}, "wavenumbers_cm-1": "54i 39 52 58 70 72 75 86 98 101 137 160 161 206 225 229 232 255 311 347 363 371 394 440 446 468 488 536 574 636 845 874 942 970 980 990 1007 1145 1187 1284 1331 1335 1387 1395 1417 1420 1441 1496 1827 1987 2926 2935 3003 3008 3025 3054 3058", "to_the_nearest_spectators_Å": ["H13–O(l) 2.38", "H4–O(l) 2.39", "O19–O(l) 2.81"], "structure_Å": "Rh1 0.00 0.00 2.13; C2 -4.44 1.11 3.47; H3 -4.06 1.29 4.50; H4 -5.40 1.63 3.37; H5 -4.57 0.03 3.33; C6 -3.43 1.65 2.51; O7 -2.51 0.86 2.12; C8 -3.43 3.08 2.20; H9 -4.28 3.60 2.65; C10 -2.15 3.74 2.53; C11 -2.14 4.81 3.58; H12 -2.30 4.33 4.57; H13 -2.98 5.50 3.42; H14 -1.19 5.35 3.58; O15 -1.04 3.36 2.06; C16 1.52 0.24 3.18; O17 2.51 0.25 3.78; C18 -0.86 -1.79 2.02; O19 -1.15 -2.46 2.95; Rh(s) -1.01 -1.48 0.07; Rh(s) 1.62 -1.44 0.06; Rh(s) 0.34 0.85 -0.17; Rh(s) -2.37 0.83 -0.03; Rh(s) -3.68 3.15 0.03; Rh(s) -0.99 3.17 -0.04; O(l) -3.72 6.18 1.26; O(l) -6.41 1.64 1.20; O(l) -0.97 -4.70 1.26"}}, "notes": ["In RPBE the reactant lies above the free molecule at this structure, so barriers and rates from that state mean little there."], "run_times": ["a search for a fragment's layers with the learned potential PET-MAD (133 atoms): 1,316 s on 16 vCPUs (AMD EPYC).", "anneals by molecular dynamics, and relaxations with a learned potential, and not DFT (108 atoms): 112 s on one shared H100.", "relaxations with a learned potential, and not DFT (108 atoms): 1 s on one shared H100.", "rev-vdW-DF2 relaxation of a slab in our DFT code, 4 runs (108 atoms): 73 to 109 s each on 16 vCPUs (AMD EPYC).", "rev-vdW-DF2 single point on a slab in our DFT code, with a search for lower electronic states, 4 runs (108 to 127 atoms): 47 to 1,398 s each on 16 vCPUs (AMD EPYC).", "a search for a fragment's poses with the learned potential PET-MAD (119 atoms): 940 s on 16 vCPUs (AMD EPYC).", "a search for a step's saddles with the learned potential PET-MAD, 2 runs (119 to 127 atoms): 2,220 to 5,735 s each on 16 vCPUs (AMD EPYC).", "a search for a fragment's poses among spectators with the learned potential PET-MAD (127 atoms): 1,226 s on 16 vCPUs (AMD EPYC).", "rev-vdW-DF2 search for a saddle and its ends in our DFT code, with the learned potential PET-MAD choosing the steps (127 atoms): 3,053 s on 16 vCPUs (AMD EPYC).", "r²SCAN+rVV10 single point on a slab in our DFT code, with a search for lower electronic states, 2 runs (108 to 127 atoms): 278 to 555 s each on 16 vCPUs (AMD EPYC).", "optB88-vdW single point on a slab in our DFT code, with a search for lower electronic states, 2 runs (108 to 127 atoms): 90 to 184 s each on 16 vCPUs (AMD EPYC).", "RPBE single point on a slab in our DFT code, with a search for lower electronic states, 2 runs (108 to 127 atoms): 76 to 130 s each on 16 vCPUs (AMD EPYC).", "rev-vdW-DF2 force constants of an adsorbate by finite differences in our DFT code, 4 runs (127 atoms): 1,256 to 1,779 s each on 16 vCPUs (AMD EPYC)."]}